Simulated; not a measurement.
{"title": "Selective deposition: binding and first reactions of APTES [(3-aminopropyl)triethoxysilane] on bare W(110)", "notation": "A star marks what is bound to the surface. OEt is ethoxo.", "series": [{"series": "Selective deposition: APTES [(3-aminopropyl)triethoxysilane] on each surface", "what_changes": "the surface"}, {"series": "Selective deposition: each inhibitor on bare W(110)", "what_changes": "the inhibitor"}], "method": {"slab": "The slab was cut from the bulk crystal, with 4 atomic layers. The lowest 2 are held at the bulk's places. For this record DFT relaxed all but the 32 held atoms of the slab's 64 (W₆₄), in a periodic cell of 10.95 by 10.95 Å at 109° (1.13 nm²) that is 30 Å high.", "dft": "Plane-wave PAW DFT, with a cutoff of 540 eV (around which the plane waves fade out), a 3×3 mesh of k-points centred on Γ, Gaussian smearing of 0.2 eV and a dipole correction. Each gas is one molecule in a box, at the same cutoff. Structures were converged on r²SCAN+rVV10's own forces, to 0.03 eV/Å unless a doubt says otherwise, by our optimiser, in which a learned potential only chooses the next point. Each energy is then a single point with a search for lower electronic states, magnetic ones included. The values in optB88-vdW, rev-vdW-DF2 and RPBE are such single points on r²SCAN+rVV10's structures, and not those methods' own minima or saddles. RPBE has no dispersion term, so can put a state that dispersion binds, as it does a large adsorbed molecule, far too high.", "search_for_poses": "Poses of the whole molecule were proposed by the learned potential PET-MAD-S 1.6.0 and another learned potential, from 240 starts and by brief heating. DFT relaxed 7 of the lowest. The bound state is the lowest that stayed whole, of those and of the reactions' own starts, and a lower one may exist.", "search_for_reactions": "The sorts of reaction were chosen by rule, from the molecule's groups and the face's sites. Each was searched with the potential PET-MAD (PET-MAD-S 1.6, learned from r²SCAN without spin), with D3(BJ) added, from many docked starts at a few sites of each kind and from the lowest poses, by climbing from half-made bonds and by driving them. DFT followed the likeliest paths of the likeliest sorts, going by their tops and by how firmly their products are held. A product is its own path's, and a lower one may lie at another site. A saddle has a negative curvature in DFT, and was followed down on both sides. No barrier was searched for between the gas, the bound state and a path's own start. A lower path, or another reaction altogether, may exist.", "warnings": "The optimiser's points go through the program's interface for dynamics, which can warn of a trajectory's energy whenever the search jumps to an unrelated structure. A real change of electronic state at a given structure shows against its single point, and is then listed as a doubt.", "states": "All of these are r²SCAN+rVV10's, unless a key names another method. An atom's number is its place in the cell, and a bonded neighbour is any atom within about 1.3 times the sum of the covalent radii, which at a saddle can be a mere contact. Energies count from the surface before the step, with any arriving gas far away. An imaginary wavenumber is from DFT's curvature along a direction that the optimiser's model gave, so its size is a lower limit. Where a molecule has no bound empty level, its LUMO is a state of its box. A d band's centre is taken from 10 eV below the Fermi level to 5 eV above. The dipole is the whole cell's, and is positive where its positive end is on top. Lists of vibrations hold the other atoms still, and so can give a smaller imaginary one. Positions are those of the molecule and the atoms that hold it, with the vacuum along +z."}, "known_errors": ["This method's transition states missed our check against measurements: r²SCAN+rVV10 put 18 of 19, mostly of small molecules on silicon and metals, lower against the gas than experiments do, and was off by 0.38 eV on average (76% of their mean size, or 3.7 decades in a rate at 250 °C), and rev-vdW-DF2 by 0.30 eV (59%). A second check judged r²SCAN+rVV10's mean errors by pass marks that we fixed beforehand. Its measurements are mostly of small molecules, and its desorptions mostly of weakly bound ones, near 200 K. The 55 free-energy barriers to desorption from metals were 22% off, mostly too high, which passes, but is no better than guessing one value for all (rev-vdW-DF2 was 30% off, mostly too low, and misses). Without Au and Ag r²SCAN+rVV10's error is 32%, which would miss. The 31 on bare oxides and graphite were 18% off, which passes (rev-vdW-DF2 was 29% off, and misses). The 20 prefactors of desorption were 1.5 decades off, mostly too high, which only just passes, but is no better than guessing one value for all. The 16 free-energy barriers to a first reaction on metals were 26% off, mostly too low, which misses (rev-vdW-DF2 was 26% off, mostly too low, and misses). The 14 free-energy barriers to a layer's decomposition on metals were 51% off, mostly too high, which misses, and is no better than guessing one value for all (rev-vdW-DF2 was 50% off, and misses). The worst was four times too high, in a perfect layer that left its fragments no free site, and 3 more layers gave no value. The 10 chances that a precursor reacts at a collision were 4.2 decades off, too high in 8, which misses, and is no better than guessing one value for all (rev-vdW-DF2 was 4.0 decades off, too high in 8, and misses). About half of those references are our estimates from the dose that saturates a face, whereas the calculation is for its best site. The 12 chances that H₂ or CH₄ reacts at a collision with a metal were 1.6 decades off, too high in 12, which passes (rev-vdW-DF2 was 1.0 decades off, too high in 10, and passes). The 43 full layers' densities were 27% off, which misses. On metals the outcome was right for 42 of 43 molecules that react on heating, and 18 of 27 that leave whole, which misses. Another 5 of its slowest cases hadn't ended. No rate was checked for a precursor of Mo, Ru or Hf, on a native oxide, or for any precursor on a layer.", "In r²SCAN+rVV10, 39 bound states moved by 0.02 eV on average (1% of the binding), and by 0.2 eV at most. The tops of 34 fastest reactions moved by 0.11 eV (11% of the barrier): four were lower by 0.1 to 0.5 eV, and three were higher, the worst by 0.8 and 1.2 eV. Once a slower reaction's top fell by 0.5 eV, which made it the fastest. Both searches share their potentials and their rules for sites, so they can miss the same path.", "Outside the rates, energies are electronic ones, extrapolated to no smearing, with no zero-point, thermal or entropy terms and no spin–orbit coupling. They hold for this slab and coverage, and the slab's size wasn't varied for this case.", "The face is one ideal slab, without steps, defects or impurities other than any that its description names, and it carries one such molecule in each cell.", "These are calculated steps on ideal slabs, and no forecast of whether or where a film grows, even where the methods agree. A rule that we built on such steps called 22 of 50 published cases of selective deposition rightly (44%), where always saying “no selectivity” gets 25."], "doubts": ["Some of these results are doubtful; see the notes after them."], "binding": {"value": {"quantity": "adsorption energy, which is negative where it binds. With its sign turned it's the barrier to desorption, if none lies in the way of adsorption", "eV": {"r²SCAN+rVV10": -2.89, "optB88-vdW": -2.54, "rev-vdW-DF2": -2.46, "RPBE": 0.09}, "agreement": "The slab's 3 methods with dispersion agree on the sign, and span 0.43 eV, or 15% of r²SCAN+rVV10's value. RPBE, without dispersion, has the opposite sign to r²SCAN+rVV10."}, "relaxed_poses_above_the_lowest_in_r²SCAN+rVV10_eV": "0.00 (it reacted), 0.30, 0.33, 0.38, 0.77, 0.78, 0.80. These are the relaxations' own energies, before any search for a lower magnetic state.", "held_by": "1 bond between its N and the face's W and 2 bonds between its O and the face's W", "shortest_distances_Å": {"its N to the face's W": 2.3, "its O to the face's W": 2.31}, "states": {"the surface alone": {"bonded_neighbours_Å": {"W54": "10 W at 2.68 to 3.16", "W61": "10 W at 2.68 to 3.16"}, "bader_charges_e": {"W54": -0.06, "W61": -0.06}, "work_function_eV": 4.99, "d_band_centres_from_the_fermi_level_eV": {"W54": -0.2, "W61": -0.2}, "dipole_e_Å": 0.06}, "the free molecule": {"bonded_neighbours_Å": {"N65": "H80 1.01, H79 1.01, C66 1.47", "Si69": "O70 1.63, O73 1.63, O76 1.64, C68 1.86", "O73": "C74 1.43, Si69 1.63"}, "bader_charges_e": {"N65": -1.04, "Si69": 3.22, "O73": -1.41}, "homo_lumo_gap_eV": {"r²SCAN+rVV10": 5.48}}, "the bound molecule": {"bonded_neighbours_Å": {"W54": "O73 2.31, 10 W at 2.74 to 3.20", "W61": "N65 2.30, 10 W at 2.74 to 3.19", "N65": "H79 1.02, H80 1.02, C66 1.48, W61 2.30", "Si69": "O76 1.64, O70 1.66, O73 1.66, C68 1.86", "O73": "C74 1.47, Si69 1.66, W54 2.31"}, "bader_charges_e": {"W54": 0.17, "W61": 0.22, "N65": -1.12, "Si69": 3.2, "O73": -1.42, "sum over the atoms from the gas": -0.19}, "work_function_eV": 2.56, "dipole_e_Å": 1.58}}, "vibrations": {"method": "r²SCAN+rVV10, harmonic, with imaginary wavenumbers written as negative", "moving_atoms": "C9H23NO3Si", "zero_point_energy_less_the_reactants_eV": -0.01, "wavenumbers_per_cm": [3465, 3399, 3109, 3106, 3089, 3088, 3084, 3080, 3056, 3050, 3033, 3026, 3026, 3010, 2999, 2995, 2976, 2974, 2972, 2971, 2970, 2869, 2821, 1597, 1514, 1492, 1487, 1478, 1477, 1473, 1471, 1464, 1463, 1452, 1427, 1416, 1407, 1399, 1391, 1390, 1387, 1374, 1372, 1346, 1325, 1316, 1300, 1296, 1265, 1222, 1178, 1171, 1167, 1161, 1137, 1131, 1110, 1099, 1098, 1096, 1044, 1013, 1007, 998, 967, 955, 906, 903, 879, 839, 811, 787, 779, 765, 752, 736, 652, 643, 543, 484, 460, 439, 417, 389, 380, 340, 320, 299, 276, 272, 261, 255, 224, 221, 212, 197, 186, 172, 166, 143, 111, 104, 98, 89, 89, 73, 57, 49, 40, 37, 19]}, "positions_Å": "W53 13.68 15.47 12.73; W54 12.79 18.09 12.75; W61 8.21 15.50 12.76; N65 8.15 15.42 15.05; C66 8.41 16.55 15.98; C67 9.83 17.08 15.90; C68 10.90 16.00 15.87; Si69 12.67 16.57 15.76; O70 13.69 15.46 15.06; C71 14.31 14.40 15.85; C72 13.29 13.45 16.42; O73 12.89 18.06 15.06; C74 13.36 19.21 15.84; C75 12.20 20.05 16.29; O76 13.28 16.67 17.28; C77 12.62 17.03 18.49; C78 13.31 16.35 19.65; H79 7.20 15.10 15.18; H80 8.74 14.62 15.29; H81 7.70 17.34 15.72; H82 8.21 16.22 17.00; H83 9.93 17.73 15.00; H84 9.98 17.76 16.74; H85 10.72 15.29 15.04; H86 10.83 15.37 16.77; H87 14.99 13.90 15.16; H88 14.90 14.89 16.63; H89 12.66 13.05 15.63; H90 12.67 13.92 17.19; H91 13.82 12.60 16.88; H92 14.02 19.76 15.16; H93 13.95 18.83 16.67; H94 11.55 19.52 16.98; H95 11.59 20.37 15.43; H96 12.58 20.95 16.78; H97 12.65 18.12 18.61; H98 11.56 16.73 18.44; H99 13.27 15.26 19.54; H100 12.83 16.62 20.59; H101 14.36 16.65 19.69"}, "reactions": [{"sort": "scission of its Si–OEt bond", "equation": "APTES → Si(OEt)₂(C₃H₈N)* + OEt*", "reacting_bonds": {"where_the_path's_search_began": "with only the ligand brought to a W atom bonded to ten W", "bonds_to_break": ["Si69–O73"], "pairs_that_the_search_drew_together": ["O73–W59"]}, "outcome": "One saddle was found on the path. The product has a lower form, which a learned potential found and DFT relaxed, and the way to it wasn't calculated. The reaction energy is that form's.", "values": [{"quantity": "energy of the highest saddle, from the reactants apart", "eV": {"r²SCAN+rVV10": -2.99, "optB88-vdW": -2.57, "rev-vdW-DF2": -2.6, "RPBE": 0.3}, "agreement": "The slab's 3 methods with dispersion agree on the sign, and span 0.42 eV, or 14% of r²SCAN+rVV10's value. RPBE, without dispersion, has the opposite sign to r²SCAN+rVV10."}, {"quantity": "largest rise to a saddle on the path itself", "definition": "The energy of the saddle less that of the path's start.", "eV": {"r²SCAN+rVV10": 0.23, "optB88-vdW": 0.16, "rev-vdW-DF2": 0.17, "RPBE": 0.16}, "agreement": "The slab's 3 methods with dispersion span 0.07 eV, or 30% of r²SCAN+rVV10's value."}, {"quantity": "reaction energy with all the products on the surface, from the reactants apart", "eV": {"r²SCAN+rVV10": -4.1, "optB88-vdW": -3.63, "rev-vdW-DF2": -3.61, "RPBE": -0.85}, "agreement": "The slab's 3 methods with dispersion agree on the sign, and span 0.49 eV, or 12% of r²SCAN+rVV10's value. RPBE, without dispersion, has the same sign as r²SCAN+rVV10."}], "states": [{"state": "the path's start", "is": "a minimum", "energy_eV": -3.22, "lengths_Å": {"Si69–O73": 1.76, "O73–W59": 2.19}, "bonded_neighbours_Å": {"W59": "O73 2.19, Si69 2.63, 10 W at 2.71 to 3.19", "Si69": "O76 1.66, O73 1.76, O70 2.15, C68 1.91, W59 2.63, W63 2.77, W58 3.03", "O73": "C74 1.43, Si69 1.76, W59 2.19"}, "bader_charges_e": {"W59": 0.3, "Si69": 2.18, "O73": -1.38, "sum over the atoms from the gas": -0.99}, "work_function_eV": 3.17, "dipole_e_Å": 1.19, "other_bonds_since_the_reactants": "W53–N65, W58–Si69, W59–Si69, W62–O70, W63–Si69 and W63–O70 formed"}, {"state": "the saddle", "is": "a saddle", "energy_eV": -2.99, "lengths_Å": {"Si69–O73": 2.18, "O73–W59": 2.15}, "imaginary_wavenumber_per_cm": 203, "bonded_neighbours_Å": {"W59": "O73 2.15, Si69 2.57, 10 W at 2.70 to 3.20", "Si69": "O76 1.66, O70 1.93, O73 2.18, C68 1.91, W59 2.57, W58 2.93", "O73": "C74 1.42, W59 2.15, Si69 2.18"}, "bader_charges_e": {"W59": 0.34, "Si69": 2.03, "O73": -1.23, "sum over the atoms from the gas": -1.06}, "work_function_eV": 3.2, "dipole_e_Å": 1.18, "other_bonds_since_the_reactants": "W53–N65, W58–Si69, W62–O70 and W63–O70 formed"}, {"state": "the path's end", "is": "a minimum", "energy_eV": -3.57, "lengths_Å": {"Si69–O73": 3.03, "O73–W59": 2.24}, "bonded_neighbours_Å": {"W59": "O73 2.24, Si69 2.60, 10 W at 2.71 to 3.23", "Si69": "O76 1.66, O70 1.80, C68 1.91, W59 2.60, W58 2.87", "O73": "C74 1.43, W55 2.06, W59 2.24"}, "bader_charges_e": {"W59": 0.3, "Si69": 1.93, "O73": -1.19, "sum over the atoms from the gas": -1.14}, "work_function_eV": 3.16, "dipole_e_Å": 1.2, "other_bonds_since_the_reactants": "W53–N65, W55–O73, W58–Si69, W59–Si69, W62–O70 and W63–O70 formed"}, {"state": "the settled product", "bonded_neighbours_Å": {"W59": "Si69 2.49, 10 W at 2.66 to 3.19", "Si69": "O76 1.67, O70 1.74, C68 1.91, W59 2.49, W58 3.12", "O73": "C74 1.45, W55 2.10, W51 2.25, W56 2.26"}, "bader_charges_e": {"W59": -0.02, "Si69": 2.02, "O73": -1.23}, "work_function_eV": 3.1, "dipole_e_Å": 1.24}], "vibrations_at_its_top": {"method": "r²SCAN+rVV10, harmonic, with imaginary wavenumbers written as negative", "moving_atoms": "C9H23NO3SiW", "zero_point_energy_less_the_reactants_eV": -0.09, "wavenumbers_per_cm": [3482, 3414, 3120, 3100, 3098, 3095, 3088, 3076, 3069, 3051, 3045, 3042, 3019, 2999, 2995, 2987, 2986, 2956, 2952, 2943, 2840, 2813, 2789, 1603, 1513, 1486, 1479, 1474, 1473, 1469, 1464, 1461, 1445, 1443, 1423, 1405, 1402, 1398, 1390, 1383, 1380, 1371, 1362, 1343, 1331, 1306, 1298, 1289, 1254, 1218, 1170, 1168, 1153, 1147, 1141, 1111, 1105, 1097, 1092, 1078, 1054, 1027, 998, 996, 954, 952, 890, 862, 833, 822, 806, 787, 780, 737, 691, 639, 554, 479, 478, 453, 444, 396, 392, 362, 343, 320, 300, 276, 264, 259, 250, 229, 221, 210, 196, 193, 183, 178, 168, 164, 135, 134, 131, 123, 117, 99, 99, 78, 67, 60, 54, 45, 35, -211]}, "positions_Å": {"the saddle": "W53 -0.91 -5.17 12.76; W58 0.87 -2.64 12.58; W59 0.02 0.00 12.74; W62 3.66 -2.58 12.72; W63 2.72 0.01 12.72; N65 -0.78 -5.17 15.07; C66 -1.35 -4.18 16.02; C67 -0.91 -2.75 15.76; C68 0.59 -2.50 15.65; Si69 1.17 -0.85 14.89; O70 3.00 -1.36 14.58; C71 4.00 -1.24 15.65; C72 4.26 -2.57 16.30; O73 -0.84 -0.01 14.71; C74 -1.23 1.04 15.59; C75 -2.62 0.79 16.14; O76 1.47 0.10 16.21; C77 1.98 1.44 16.21; C78 2.01 1.95 17.63; H79 -1.19 -6.08 15.27; H80 0.22 -5.28 15.24; H81 -2.44 -4.24 15.92; H82 -1.07 -4.47 17.04; H83 -1.42 -2.38 14.85; H84 -1.34 -2.13 16.55; H85 1.07 -3.30 15.05; H86 1.07 -2.56 16.64; H87 4.91 -0.85 15.18; H88 3.62 -0.51 16.36; H89 5.01 -2.44 17.08; H90 4.63 -3.30 15.57; H91 3.35 -2.97 16.76; H92 -1.22 2.01 15.05; H93 -0.51 1.10 16.40; H94 -3.37 0.77 15.34; H95 -2.89 1.58 16.85; H96 -2.66 -0.17 16.66; H97 2.98 1.46 15.76; H98 1.35 2.08 15.57; H99 1.01 1.96 18.06; H100 2.39 2.98 17.64; H101 2.65 1.33 18.25", "the settled product": "W51 5.45 0.02 12.68; W53 -0.91 -5.17 12.78; W55 -2.69 -0.03 12.64; W56 -3.67 2.60 12.68; W58 0.92 -2.61 12.63; W59 -0.04 0.00 12.63; W63 2.76 0.00 12.81; N65 -0.82 -5.04 15.09; C66 -1.46 -4.06 16.01; C67 -1.09 -2.61 15.75; C68 0.40 -2.27 15.67; Si69 0.70 -0.53 14.95; O70 2.43 -0.27 14.96; C71 3.28 -0.01 16.09; C72 3.96 -1.28 16.55; O73 -3.95 0.84 14.08; C74 -3.73 0.64 15.51; C75 -4.14 1.87 16.28; O76 0.17 0.41 16.23; C77 0.03 1.82 16.14; C78 -0.46 2.37 17.46; H79 -1.16 -5.97 15.32; H80 0.18 -5.05 15.26; H81 -2.54 -4.18 15.89; H82 -1.20 -4.34 17.04; H83 -1.61 -2.27 14.83; H84 -1.56 -2.01 16.53; H85 0.94 -3.01 15.05; H86 0.86 -2.34 16.67; H87 4.01 0.73 15.75; H88 2.66 0.43 16.88; H89 4.64 -1.06 17.38; H90 4.53 -1.72 15.73; H91 3.23 -2.02 16.89; H92 -2.67 0.42 15.65; H93 -4.32 -0.24 15.79; H94 -5.17 2.15 16.05; H95 -3.48 2.70 16.02; H96 -4.06 1.68 17.35; H97 0.98 2.29 15.85; H98 -0.69 2.07 15.33; H99 -1.41 1.90 17.74; H100 -0.61 3.44 17.38; H101 0.26 2.17 18.25"}}, {"sort": "scission of one of its C–H bonds", "equation": "APTES → C₉H₂₂NO₃Si* + H*, by C–H scission", "reacting_bonds": {"where_the_path's_search_began": "at a C bonded to one C, two H and one Si, over one W atom", "bonds_to_break": ["C68–H85"], "pairs_that_the_search_drew_together": ["H85–W58", "C68–W58"]}, "outcome": "One saddle was found on the path. The product has a lower form, which a learned potential found and DFT relaxed, and the way to it wasn't calculated. The reaction energy is that form's.", "values": [{"quantity": "barrier, from the bound molecule to the highest saddle", "eV": {"r²SCAN+rVV10": 0.35, "optB88-vdW": 0.49, "rev-vdW-DF2": 0.37, "RPBE": 0.56}, "agreement": "The slab's 3 methods with dispersion span 0.14 eV, or 40% of r²SCAN+rVV10's value."}, {"quantity": "energy of the highest saddle, from the reactants apart", "eV": {"r²SCAN+rVV10": -2.54, "optB88-vdW": -2.05, "rev-vdW-DF2": -2.09, "RPBE": 0.65}, "agreement": "The slab's 3 methods with dispersion agree on the sign, and span 0.49 eV, or 19% of r²SCAN+rVV10's value. RPBE, without dispersion, has the opposite sign to r²SCAN+rVV10."}, {"quantity": "reaction energy with all the products on the surface, from the reactants apart", "eV": {"r²SCAN+rVV10": -3.54, "optB88-vdW": -3.04, "rev-vdW-DF2": -3.02, "RPBE": -0.29}, "agreement": "The slab's 3 methods with dispersion agree on the sign, and span 0.52 eV, or 15% of r²SCAN+rVV10's value. RPBE, without dispersion, has the same sign as r²SCAN+rVV10."}], "states": [{"state": "the saddle", "is": "a saddle", "energy_eV": -2.54, "lengths_Å": {"C68–H85": 1.45, "H85–W58": 1.83, "C68–W58": 2.45}, "imaginary_wavenumber_per_cm": 1100, "bonded_neighbours_Å": {"W58": "H85 1.83, C68 2.45, 10 W at 2.74 to 3.17, Si69 3.12", "C68": "H86 1.10, C67 1.54, Si69 1.84, W58 2.45", "H85": "W58 1.83"}, "bader_charges_e": {"W58": 0.18, "C68": -1.0, "H85": -0.14, "sum over the atoms from the gas": -0.6}, "work_function_eV": 2.81, "dipole_e_Å": 1.42, "other_bonds_since_the_reactants": "W53–N65, W58–Si69, W59–O73 and W63–O70 formed"}, {"state": "the settled product", "bonded_neighbours_Å": {"W58": "H85 1.95, C68 2.28, 10 W at 2.75 to 3.23", "C68": "H86 1.10, C67 1.54, Si69 1.80, W58 2.28", "H85": "W57 1.87, W53 1.95, W58 1.95"}, "bader_charges_e": {"W58": 0.41, "C68": -1.18, "H85": -0.48}, "work_function_eV": 2.84, "dipole_e_Å": 1.4}]}], "other_sorts_that_were_searched": [{"sort": "scission of its N–H bond", "equation": "APTES → C₉H₂₂NO₃Si* + H*, by N–H scission", "outcome": "The potential ranked it behind those above, so DFT didn't follow it."}], "rates": {"about": "Rates are by transition-state theory, from each named method's energies on r²SCAN+rVV10's structures, with a value for each temperature. The spread is the range of the methods' logarithms. rev-vdW-DF2 and optB88-vdW are close kin, so their agreement shows little. Gases are ideal, with their translation, rigid rotation, symmetry number and spin. Calculated vibrations are r²SCAN+rVV10's harmonic ones, of the whole molecule and of the surface's light atoms that it engages. A small imaginary one counts as real, and any under 50 cm⁻¹ is raised to that. Estimated vibrations come from a rule of ours, which turns a gas's rigid motions into soft vibrations and is fitted to calculated ones, so their prefactors are only typical ones. On 919 calculated states, most of them outside that fit, it misses the free energy's thermal part by 12% on average (about 13-fold in a rate at 280 °C), and by far more with bulky ligands, so it's shifted to match a like calculated state where there is one. Every site is taken to cover 0.2 nm², to match the calculated one, to ignore its neighbours and to trap each molecule that strikes it while it's empty. Desorption follows from that by detailed balance. “At once” marks a constant over kT/h, about 10¹³ s⁻¹, where this theory fails and no spread is given. A reaction's rate is how fast an unreacted site is converted for good, if that were its only reaction. A product can fall back until its by-product leaves, or until a further step uses it up, which is assumed to take a second. Only the time that a site spends unreacted is counted, so a rate can exceed that step's. An H atom that splits off an arriving molecule on a metal is assumed not to return. The rate includes the wait for a molecule, so it can't exceed the collisions, and methods that all reach that limit may still differ on the barrier. Tunnelling, other conformers and a weakly bound molecule's free gliding are left out, so the spread isn't the whole error. These are single steps on an ideal face, and not rates of growth.", "celsius": [150, 250, 350, 450], "gas_pressure_Pa": 10, "log10_collisions_with_a_site_per_second": [4.2, 4.2, 4.2, 4.1], "the_whole_molecule": {"vibrations": "calculated", "entropy_of_adsorption_J_per_mol_K_at_250_C_and_1_bar": -253, "desorption": {"log10_prefactor_per_second_at_250_C": 21.2, "arrhenius_activation_energy_eV_at_250_C": {"r²SCAN+rVV10": 2.86, "rev-vdW-DF2": 2.43, "optB88-vdW": 2.51}, "log10_rate_constant_per_second": {"r²SCAN+rVV10": [-12.9, -6.3, -1.9, 1.2], "rev-vdW-DF2": [-7.8, -2.2, 1.5, 4.2], "optB88-vdW": [-8.7, -3.0, 0.9, 3.6], "spread": [5.1, 4.1, 3.4, 3.0]}}, "log10_share_of_sites_taken_if_it_did_not_react": {"r²SCAN+rVV10": [0.0, 0.0, 0.0, 0.0], "rev-vdW-DF2": [0.0, 0.0, 0.0, -0.3], "optB88-vdW": [0.0, 0.0, 0.0, -0.1], "spread": [0.0, 0.0, 0.0, 0.3]}}, "reactions": [{"equation": "APTES → Si(OEt)₂(C₃H₈N)* + OEt*", "vibrations": "calculated", "over_its_transition_state_from_the_bound_molecule": {"log10_rate_constant_per_second": {"r²SCAN+rVV10": ["at once", "at once", "at once", "at once"], "rev-vdW-DF2": ["at once", "at once", "at once", "at once"], "optB88-vdW": ["at once", "at once", "at once", "at once"]}}, "log10_reverse_rate_constant_per_second": {"r²SCAN+rVV10": [-0.3, 2.2, 3.9, 5.1], "rev-vdW-DF2": [0.8, 3.1, 4.6, 5.7], "optB88-vdW": [0.2, 2.6, 4.2, 5.4], "spread": [1.1, 0.9, 0.7, 0.6]}, "log10_chance_that_a_colliding_molecule_reacts_before_it_leaves": {"r²SCAN+rVV10": [0.0, 0.0, 0.0, 0.0], "rev-vdW-DF2": [0.0, 0.0, 0.0, 0.0], "optB88-vdW": [0.0, 0.0, 0.0, 0.0], "spread": [0.0, 0.0, 0.0, 0.0]}, "log10_rate_per_site_per_second_if_it_were_the_only_reaction": {"r²SCAN+rVV10": [4.2, 4.2, 4.2, 4.1], "rev-vdW-DF2": [4.2, 4.2, 4.2, 4.1], "optB88-vdW": [4.2, 4.2, 4.2, 4.1], "spread": [0.0, 0.0, 0.0, 0.0]}}, {"equation": "APTES → C₉H₂₂NO₃Si* + H*, by C–H scission", "vibrations": "calculated and estimated", "over_its_transition_state_from_the_bound_molecule": {"log10_prefactor_per_second_at_250_C": 12.8, "arrhenius_activation_energy_eV_at_250_C": {"r²SCAN+rVV10": 0.25, "rev-vdW-DF2": 0.27, "optB88-vdW": 0.39}, "log10_rate_constant_per_second": {"r²SCAN+rVV10": [9.8, 10.4, 10.8, 11.0], "rev-vdW-DF2": [9.6, 10.2, 10.6, 10.9], "optB88-vdW": [8.2, 9.0, 9.6, 10.1], "spread": [1.6, 1.4, 1.2, 0.9]}}, "log10_reverse_rate_constant_per_second": {"r²SCAN+rVV10": [1.0, 3.2, 4.7, 5.8], "rev-vdW-DF2": [2.0, 4.0, 5.4, 6.4], "optB88-vdW": [1.2, 3.4, 4.9, 6.0], "spread": [1.0, 0.8, 0.7, 0.6]}, "log10_chance_that_a_colliding_molecule_reacts_before_it_leaves": {"r²SCAN+rVV10": [0.0, 0.0, 0.0, 0.0], "rev-vdW-DF2": [0.0, 0.0, 0.0, 0.0], "optB88-vdW": [0.0, 0.0, 0.0, 0.0], "spread": [0.0, 0.0, 0.0, 0.0]}, "log10_rate_per_site_per_second_if_it_were_the_only_reaction": {"r²SCAN+rVV10": [4.2, 4.2, 4.2, 4.1], "rev-vdW-DF2": [4.2, 4.2, 4.2, 4.1], "optB88-vdW": [4.2, 4.2, 4.2, 4.1], "spread": [0.0, 0.0, 0.0, 0.0]}}]}, "notes_on_the_results": {"doubts": ["One of its paths starts from a minimum at about -3.2 eV in r²SCAN+rVV10, which lies below the bound molecule but wasn't counted as whole. A molecule that settles there is held more firmly, and may face higher barriers, than is given."]}, "run_times": ["placing of the adsorbate's starts, by geometry alone: 8 s on 4 vCPUs (AMD EPYC).", "relaxations with a learned potential, and not DFT, 2 runs (101 atoms): 3 to 38 s each on one shared H100.", "anneals by molecular dynamics, and relaxations with a learned potential, and not DFT, 3 runs (101 atoms): 30 to 59 s each on one shared H100.", "search for poses with the learned potential PET-MAD-S 1.6.0 and D3 (101 atoms): 1,376 s on 16 vCPUs (AMD EPYC).", "r²SCAN+rVV10 relaxation, with the learned potential PET-MAD choosing the steps, 10 runs (64 to 101 atoms): 113 to 1,217 s each on 16 vCPUs (AMD EPYC, Intel Xeon).", "r²SCAN+rVV10 single point, with a search for lower electronic states, 10 runs (64 to 101 atoms): 609 to 2,749 s each on 16 vCPUs (AMD EPYC, Intel Xeon).", "r²SCAN+rVV10 relaxation of a molecule in the DFT code, with the learned potential PET-MAD choosing the steps (37 atoms): 35 s on 16 vCPUs (AMD EPYC).", "r²SCAN+rVV10 single point of a molecule in the DFT code, with a search for lower electronic states (37 atoms): 33 s on 16 vCPUs (AMD EPYC).", "search for the step's paths with the learned potential PET-MAD and D3(BJ), 3 runs (101 atoms): 2,631 to 3,920 s each on 16 vCPUs (AMD EPYC).", "r²SCAN+rVV10 search for saddles and their ends in the DFT code, with the learned potential PET-MAD choosing the steps, 2 runs (101 atoms): 2,297 to 4,460 s each on 32 vCPUs (AMD EPYC, Intel Xeon).", "rev-vdW-DF2 single point, with a search for lower electronic states, 4 runs (64 to 101 atoms): 283 to 1,019 s each on 16 vCPUs (AMD EPYC, Intel Xeon).", "optB88-vdW single point, with a search for lower electronic states, 4 runs (64 to 101 atoms): 360 to 1,280 s each on 16 vCPUs (AMD EPYC, Intel Xeon).", "RPBE single point, with a search for lower electronic states, 4 runs (64 to 101 atoms): 290 to 792 s each on 16 vCPUs (AMD EPYC, Intel Xeon).", "rev-vdW-DF2 single point of a molecule in the DFT code, with a search for lower electronic states (37 atoms): 23 s on 16 vCPUs (AMD EPYC).", "optB88-vdW single point of a molecule in the DFT code, with a search for lower electronic states (37 atoms): 25 s on 16 vCPUs (AMD EPYC).", "RPBE single point of a molecule in the DFT code, with a search for lower electronic states (37 atoms): 61 s on 16 vCPUs (Intel Xeon).", "rev-vdW-DF2 single points on 3 structures in the DFT code, with a search for lower electronic states, 2 runs (101 atoms): 1,284 to 2,162 s each on 16 vCPUs (AMD EPYC).", "optB88-vdW single points on 3 structures in the DFT code, with a search for lower electronic states, 2 runs (101 atoms): 1,812 to 3,847 s each on 16 vCPUs (AMD EPYC).", "RPBE single points on 3 structures in the DFT code, with a search for lower electronic states, 2 runs (101 atoms): 1,255 to 4,239 s each on 16 vCPUs (AMD EPYC, Intel Xeon).", "r²SCAN+rVV10 force constants by finite differences in the DFT code, 11 runs (37 to 101 atoms): 809 to 17,068 s each on 16 vCPUs (AMD EPYC, Intel Xeon)."]}